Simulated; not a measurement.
{"formula": "CrTa2S6", "space_group": "C2/m", "property": "electric field gradients and quadrupole couplings", "method": {"name": "r²SCAN+rVV10", "program": "dft", "known_error": "In our tests on 74 crystals, none a known magnet or with a U, 83 quadrupole couplings lay typically 10% from the measured ones, but small ones can be far off, and in four salts with nearly degenerate d orbitals Fe's Mössbauer splittings were mostly 1.6 to 3 times too large."}, "notes": ["The gradients are for atoms at rest. Vzz is the tensor's principal value of largest size. A coupling is the size of eQVzz/h, for the isotope's tabulated quadrupole moment Q (Stone, IAEA, INDC(NDS)-0833, 2021). A site's number counts its element's sites in the structure's order.", "Spin–orbit coupling is left out, which can move the gradients at and beside Ta. In our tests it moved some heavy elements' by next to nothing, and Bi's in Bi₂Se₃ by over half.", "The gradients are those of the magnetic state, whose order, uneven filling of the orbitals or slight distortion can give a site a gradient or an asymmetry that the structure's symmetry forbids. Where it makes a site's atoms differ, the largest is given. An NQR line leaves out the hyperfine field of that order, which would split it.", "The remaining notes are on the crystal's structure and ground state.", "r²SCAN+rVV10 can choose the wrong magnetic order, or give one to a crystal that really has none."], "caution": "The crystal's structure or ground state is in some doubt; see the notes after the results.", "values": {"sites": {"Cr": {"Vzz_1e21_V_per_m2": 8.6, "asymmetry": 0.05, "isotope": "53Cr", "quadrupole_coupling_size_MHz": 31.2, "highest_NQR_line_MHz": 15.6}, "Ta": {"Vzz_1e21_V_per_m2": -13.9, "asymmetry": 0.59, "isotope": "181Ta", "quadrupole_coupling_size_MHz": 1067, "highest_NQR_line_MHz": 220}, "S1": {"Vzz_1e21_V_per_m2": -5.58, "asymmetry": 0.07, "Vzz_axis": "at 40° to its shortest bond (to Cr)", "isotope": "33S", "quadrupole_coupling_size_MHz": 9.36, "highest_NQR_line_MHz": 4.68}, "S2": {"Vzz_1e21_V_per_m2": -2.58, "asymmetry": 0.47, "Vzz_axis": "along a", "isotope": "33S", "quadrupole_coupling_size_MHz": 4.33, "highest_NQR_line_MHz": 2.24}, "S3": {"Vzz_1e21_V_per_m2": 1.77, "asymmetry": 0.39, "Vzz_axis": "at 45° to its shortest bond (to Ta)", "isotope": "33S", "quadrupole_coupling_size_MHz": 2.98, "highest_NQR_line_MHz": 1.53}}}, "structure": {"cell": {"a": 11.996, "b": 3.268, "c": 10.043, "beta": 115.94}, "sites": [["Cr", "2a", 0, 0, 0], ["Ta", "4i", 0.3133, 0, 0.7044], ["S", "4i", 0.0138, 0, 0.2407], ["S", "4i", 0.2165, 0, 0.1268], ["S", "4i", 0.3397, 0, 0.4605]], "relaxed_in": "r²SCAN+rVV10", "starting_structure": "a calculated one from the Alexandria database"}, "ground_state": {"method": "r²SCAN+rVV10", "program": "dft", "energy_above_hull_meV_per_atom": 95, "magnetic_order": "antiferromagnetic"}, "notes_on_the_results": {"notes": ["By Löwdin's projections, S1's p orbital along the axis of Vzz holds 1.61 electrons, and the two across it 1.45 each on average; S2's p orbital along the axis of Vzz holds 1.56 electrons, and the two across it 1.48 each on average; S3's p orbital along the axis of Vzz holds 1.45 electrons, and the two across it 1.51 each on average. These counts move charge from anions to cations, so they compare only between sites with like neighbours, and to about 0.03 electron. In our tests an imbalance of under 0.2 electron followed the gradient poorly.", "The remaining notes are on the crystal's structure and ground state.", "Another structure of this formula, one from Alexandria in space group C2/m too but with its atoms arranged differently, lies 84 meV per atom below the crystal.", "Calculated moments can open a gap as narrow as this crystal's in one that is really a metal, as r²SCAN's do in TaSe₂, though a real gap may also be wider."]}, "run_times": {"this_property": ["r²SCAN+rVV10 single point with electric field gradients (18 atoms, 120 k-points, spin-polarised): 42 s on 16 vCPUs (Intel Xeon).", "r²SCAN+rVV10 single point (18 atoms, 120 k-points, spin-polarised): 22 s on 16 vCPUs (AMD EPYC).", "Together these used 17 vCPU-minutes."]}}